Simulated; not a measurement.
{"formula": "Mg3Cu2Zn7", "space_group": "R-3m", "property": "plasma frequency and Fermi velocity", "method": {"name": "r²SCAN", "program": "The DFT code and BoltzTraP2 26.3.1", "known_error": "In our tests on 28 metals, its plasma frequencies missed the measured ones by 13% in the median and were mostly too high, most of all in the magnets Fe and FeSn, at 1.7 and 2.6 times the measured."}, "notes": ["BoltzTraP2 interpolated the bands from 2128 irreducible k-points. The sums over the Fermi surface are at 300 K, without spin–orbit coupling. The plasma frequency is Drude's, unscreened. All electrons are taken to have one mean free path λ, which isn't calculated. Correlations that make electrons heavier are left out."], "structure": {"cell": {"a": 5.062, "c": 24.885}, "sites": [["Mg", "3a", 0, 0, 0], ["Mg", "6c", 0, 0, 0.1449], ["Cu", "6c", 0, 0, 0.3332], ["Zn", "3b", 0, 0, 0.5], ["Zn", "18h", 0.1657, 0.8343, 0.2518]], "relaxed_in": "r²SCAN", "starting_structure": "a calculated one from the Alexandria database"}, "values": {"plasma_frequency_eV": 5.38, "rms_fermi_velocity_1e5_m_per_s": 9.45, "resistivity_times_mean_free_path_1e-16_ohm_m2": 17.1, "lowest_plasma_frequency_eV": 5.06, "highest_plasma_frequency_eV": 5.97, "resistivity_times_mean_free_path_along_best_axis_1e-16_ohm_m2": 14.5, "resistivity_times_mean_free_path_along_worst_axis_1e-16_ohm_m2": 18.8}, "ground_state": {"method": "r²SCAN", "program": "dft", "energy_above_hull_meV_per_atom": 33, "magnetic_order": "none"}, "notes_on_the_results": {"notes": ["The plasma frequency is 5.06 eV in the ab plane and 5.97 along c, with a root mean square of 5.38. On their own k-mesh, these sums have 0.19 states per eV and atom at the Fermi level.", "The resistivity times λ is 18.8 × 10⁻¹⁶ Ω m² in the ab plane and 14.5 along c, with a harmonic mean of 17.1."]}, "run_times": {"this_property": ["r²SCAN single point with band energies (12 atoms, 256 k-points, bands at 58 k-points): 18 s on 4 vCPUs (AMD EPYC).", "r²SCAN single point with band energies, 9 runs (12 atoms, 256 k-points): from 12 s (bands at 290 k-points) to 39 s (bands at 1,064 k-points) on 16 vCPUs (AMD EPYC), summing to 3.3 min.", "BoltzTraP2, band interpolation and Boltzmann transport, 5 runs (12 atoms, 5 bands): from 11 s (58 irreducible k-points) to 29 s (2,128 irreducible k-points) on 4 vCPUs (Intel Xeon), summing to 77 s.", "Together these used 59 vCPU-minutes."]}}